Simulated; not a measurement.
{"formula": "Cr", "space_group": "Im-3m", "property": "sound speeds, the Debye temperature, and rough estimates of the thermal conductivity", "method": {"name": "Christoffel's equation for sound, starting from the crystal as relaxed in vdW-DF-cx", "program": "VASP 6.6.1", "run_in": "vdW-DF-cx", "by_quantity": ["Debye temperature, longitudinal speed of sound, transverse speed of sound: vdW-DF-cx, from the elastic constants"], "in_general": "The elastic constants, from strained cells in the ground state's own method, give the speeds and the Debye temperature. Cahill's model gives the conductivity of a glass, and Slack's formula a rough one for the crystal, with no scattering calculated and the anharmonicity guessed from Poisson's ratio. In our test on 51 measured crystals, with r²SCAN's elastic constants, Slack's was typically off by a factor of 2.6, either way. The ground state's own program gives the stresses. Our own scripts fit the elastic constants to them, and apply the published formulas."}, "structure": {"cell": {"a": 2.826}, "sites": [["Cr", "2a", 0, 0, 0]], "relaxed_in": "vdW-DF-cx", "starting_structure": "a measured one from the Crystallography Open Database"}, "values": {"longitudinal_sound_speed_of_a_polycrystal_in_km/s": 7.27, "shear_sound_speed_of_a_polycrystal_in_km/s": 4.18, "Debye_mean_of_the_sound_speeds_in_km/s": 4.6, "highest_sound_speed_in_any_direction_in_km/s": 8.01, "lowest_sound_speed_in_any_direction_in_km/s": 3.66, "acoustic_impedance_of_a_polycrystal_in_MRayl": 55.6, "Debye_temperature_from_the_elastic_constants_in_K": 610, "least_lattice_thermal_conductivity_at_300_K_by_Cahill's_model_in_W/(m_K)": 1.36, "lattice_thermal_conductivity_at_300_K_by_Slack's_formula_in_W/(m_K)": null}, "notes_on_the_results": {"notes": ["Sound, from the elastic constants by VASP's vdW-DF-cx: in a polycrystal 7.27 km/s lengthwise and 4.18 in shear, from a bulk modulus of 226 GPa, a shear modulus of 134 GPa and a density of 7.65 g/cm³. Its acoustic impedance is 55.6 MRayl.", "The three waves' speeds in km/s are 8.01, 3.66 and 3.66 along a. Over all directions they range from 3.66 to 8.01.", "Debye temperature: 610 K, from a mean speed of 4.60 km/s, which is over the single crystal's directions and weights the slowest waves most.", "Cahill's model gives 1.36 W/(m K) at 300 K for the conductivity that its lattice would have as a glass, which is roughly the least that it could have.", "In vdW-DF-cx it is a metal, whose electrons carry and scatter heat, so Slack's estimate is left out."]}, "run_times": {"this_calculation": ["The learned potential PET-OMat, finite-difference Hessian to precondition DFT's relaxation, 4 runs (2 atoms): 1 s each on 4 vCPUs (AMD EPYC), summing to 4 s.", "VASP, vdW-DF-cx relaxation in a fixed cell for the elastic constants, 4 runs (2 atoms, 29×29×29 k-mesh, spin-polarised, 1 step): 1.8 to 14 min each on 16 vCPUs (AMD EPYC), summing to 40 min.", "Together these used 11 vCPU-hours."]}}